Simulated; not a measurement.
{"formula": "Ba4NiOs2O12", "space_group": "R-3m", "property": "band gap", "method": {"name": "HSE06, without phonons or spin–orbit coupling", "program": "dft", "known_error": "In our tests on 44 magnetic insulators of 3d metals, HSE06 missed the measured gap, mostly an edge of absorption, by 0.7 eV on average, and was usually too wide."}, "notes": ["HSE06 with spin–orbit coupling isn't set up here for magnets.", "Spin–orbit coupling, which is left out, may change this gap.", "An atomic sphere holds only a third to three quarters of a 4d or 5d ion's spin.", "Coordinates of k are in the reciprocal axes of the conventional cell.", "The remaining notes are on the crystal's structure and ground state.", "The magnetic orders were compared without spin–orbit coupling, which is strong on Os, and can change which is lowest.", "r²SCAN+U can choose the wrong magnetic order, or give one to a crystal that really has none."], "caution": "Some of these results are doubtful; see the notes after them.", "values": {"band_gap_eV": 0.78, "gap_type": "direct", "valence_top_at": "zone-boundary point k = (0, 0.5, 1)", "conduction_bottom_at": "zone-boundary point k = (0, 0.5, 1)", "least_direct_gap_eV": 0.78, "band_gap_with_spin_orbit_eV": null, "sizes_of_the_largest_moments_within_atomic_spheres_μB": {"Ni": 1.75, "Os": 0.42, "O": 0.11}}, "structure": {"cell": {"a": 5.694, "c": 27.623}, "sites": [["Ba", "6c", 0, 0, 0.1304], ["Ba", "6c", 0, 0, 0.2916], ["Ni", "3a", 0, 0, 0], ["Os", "6c", 0, 0, 0.4187], ["O", "18h", 0.1565, 0.8435, 0.4547], ["O", "18h", 0.1591, 0.8409, 0.623]], "relaxed_in": "r²SCAN+U (U = 2.4 eV on Ni)", "starting_structure": "a guess, made by putting other elements into another crystal's structure, and relaxing or resizing it with learned potentials"}, "ground_state": {"method": "r²SCAN+U", "program": "dft", "energy_above_hull_meV_per_atom": 0, "band_gap_eV": 0.0, "band_gap_with_spin_orbit_eV": 0.0, "magnetic_order": "ferromagnetic"}, "notes_on_the_results": {"notes": ["Those differ slightly, which adds to the error of any difference between the runs, and can by itself fail a check.", "Both edges belong to the majority spin.", "HSE06's state is the lower of two that were found with the d or f orbitals filled differently, by 3 meV per atom.", "HSE06 can hold up moments and open a false gap in a compound of a 4d or 5d metal that is really a metal, as many ruthenates and molybdates are.", "The structure was relaxed as a metal's, since r²SCAN+U leaves it no gap.", "The remaining notes are on the crystal's structure and ground state.", "The Os ions lie on a symmetry axis and, by a rough count from the net moment, may have their d level partly filled. Uniform strains that split it led to no clearly lower state, but no run started from a Jahn–Teller distortion that alternates from ion to ion. So r²SCAN+U could have missed a gap that needs such a distortion, or an order of the orbitals or charges.", "The crystal comes out as a metal with its U, which suits insulators: a U favours moments, and an order of charges or orbitals that would open a gap can be missed."]}, "run_times": {"this_property": ["HSE06 single point with band energies, 3 runs (19 atoms, 64 k-points, spin-polarised): from 98 s to 4.3 min (both of those: bands at 11 k-points) on 16 vCPUs, summing to 8.2 min.", "PBEsol+U single point, 3 runs (19 atoms, 16 k-points, spin-polarised): 12 to 26 s each on 4 vCPUs (Intel Xeon), summing to 50 s.", "PBEsol+U search for the lowest filling of the orbitals (19 atoms, 16 k-points, spin-polarised, light settings): 4.0 min on 4 vCPUs (Intel Xeon).", "PBEsol+U single point, 2 runs (19 atoms, 16 k-points, spin-polarised): 57 s to 1.8 min each on 4 vCPUs (Intel Xeon).", "Together these used 2.7 vCPU-hours."]}}